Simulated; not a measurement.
{"formula": "Ba2PbCeO6", "space_group": "R-3", "property": "Bader charges", "method": {"name": "r²SCAN, with Bader's analysis of the density", "program": "our DFT code", "known_error": "In our tests on over 100 crystals, our DFT code's and VASP's mean charges of an element differed by 0.01 e in the median, and by about 0.3 e at most, in perchlorates, where our DFT code's match a calculation with all the electrons."}, "notes": ["A Bader charge is not an oxidation state: in a salt it's usually smaller, and in an alloy it also counts how the atoms share the space.", "Our own script averages the atoms' charges, and gives any maximum of the density on a bond between two like atoms of a non-metal or metalloid to those atoms.", "The values leave out spin–orbit coupling.", "The remaining notes are on the crystal's structure and ground state.", "The gap in r²SCAN is typically 20 to 30% too narrow, by our tests.", "With spin–orbit coupling a gap in r²SCAN is usually too narrow, so it needn't be nearer the real one than the gap without."], "caution": "The crystal's structure or ground state is in some doubt; see the notes after the results.", "values": {"mean_charges_e": {"Ba": 1.59, "Pb": 2.1, "Ce": 2.31, "O": -1.27}, "mean_basin_volumes_Å3": {"Ba": 23.9, "Pb": 13.5, "Ce": 15.1, "O": 14.7}}, "structure": {"cell": {"a": 6.175, "c": 14.948}, "sites": [["Ba", "6c", 0, 0, 0.249], ["Pb", "3a", 0, 0, 0], ["Ce", "3b", 0, 0, 0.5], ["O", "18f", 0.0046, 0.447, 0.7496]], "relaxed_in": "r²SCAN", "starting_structure": "a calculated one from the Materials Project"}, "ground_state": {"method": "r²SCAN", "program": "our DFT code", "energy_above_hull_meV_per_atom": 0, "magnetic_order": "none"}, "notes_on_the_results": {"notes": ["The remaining notes are on the crystal's structure and ground state.", "Learned potentials relaxed some other structures of this formula and put them higher, and DFT didn't calculate them, so one may still be lower."]}, "run_times": {"this_property": ["Our DFT code, r²SCAN single point with Bader charges (10 atoms, 6×6×6 k-mesh): 12 s on 4 vCPUs (Intel Xeon)."]}}